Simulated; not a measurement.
{"material": "amorphous In₆₁Ga₃₂Zn₇ oxide", "nominal_atomic_percent": {"Ga": 12.98, "In": 24.75, "O": 59.43, "Zn": 2.84}, "how_its_cells_were_made": "The learned potential PET-MAD-S 1.6 cooled 6 melts of about 101 atoms (starting temperature 3300 to 3600 K) at 76 to 240 K/ps, with its pressure corrected to DFT's, to 45% of their starting temperature, and then to 300 K in a few ps. VASP, in r²SCAN+rVV10 without spin, then relaxed each glass's atoms and volume at 0 K. Springs kept the hot anions from pairing. So fast a quench leaves more disorder than a real glass has, and the composition may really crystallise or unmix.", "cell": "Number 5 of 6. One cell's values scatter about the glass's.", "atoms_in_the_cell": {"Ga": 13, "In": 25, "O": 60, "Zn": 3}, "structure": {"method": "A learned potential's quench, last relaxed in r²SCAN+rVV10 by our DFT code.", "cubic_cell_side_angstrom": 10.844, "positions_angstrom": {"Ga": [[10.1, 2.44, 6.82], [4.09, 9.11, 4.06], [8.69, 4.9, 6.79], [2.82, 6.43, 8.35], [1.67, 4.04, 1.29], [8.03, 3.13, 4.24], [6.19, 5.23, 3.92], [2.03, 3.9, 6.36], [3.16, 1.1, 6.5], [8.64, 0.22, 4.42], [0.23, 1.2, 9.53], [2.67, 8.97, 6.47], [5.7, 7.88, 9.17]], "In": [[6.41, 4.81, 9.32], [9.0, 2.89, 0.89], [4.34, 2.82, 4.4], [0.29, 4.58, 9.37], [0.74, 1.96, 3.83], [9.04, 7.64, 9.42], [6.46, 2.58, 7.0], [8.72, 8.28, 2.48], [5.92, 10.2, 6.92], [10.35, 4.95, 3.48], [7.56, 5.82, 1.05], [2.8, 5.81, 3.61], [6.63, 0.45, 2.22], [5.98, 0.8, 9.96], [3.33, 2.95, 9.44], [3.18, 9.72, 9.84], [5.08, 6.91, 6.34], [0.48, 6.71, 6.3], [0.36, 7.14, 0.97], [10.56, 10.42, 1.1], [8.23, 8.05, 6.08], [5.15, 8.6, 1.51], [3.11, 0.94, 1.43], [5.39, 3.42, 1.49], [0.44, 9.28, 4.32]], "O": [[5.47, 5.12, 0.34], [2.94, 7.09, 6.48], [1.36, 5.26, 7.5], [7.86, 10.16, 5.87], [5.51, 9.82, 3.23], [5.46, 2.92, 8.99], [0.98, 10.39, 10.0], [0.74, 8.74, 6.42], [3.84, 0.97, 10.19], [0.86, 6.35, 4.32], [4.6, 4.66, 3.07], [6.58, 6.63, 5.01], [4.78, 6.34, 8.34], [8.85, 4.75, 4.95], [6.21, 3.6, 5.0], [2.18, 8.13, 8.82], [3.34, 4.58, 5.31], [2.66, 1.66, 4.8], [7.38, 1.43, 3.86], [5.03, 1.2, 6.19], [2.98, 2.71, 7.38], [6.9, 2.06, 0.75], [9.51, 8.59, 0.42], [6.64, 8.12, 7.41], [9.73, 3.87, 7.95], [7.17, 6.9, 9.86], [4.01, 7.47, 3.25], [7.06, 0.79, 8.16], [1.22, 2.69, 9.43], [0.47, 3.17, 5.65], [9.37, 6.58, 7.13], [0.42, 8.8, 2.29], [10.84, 4.09, 0.59], [8.2, 4.42, 10.53], [1.11, 1.01, 1.99], [8.45, 2.27, 6.02], [10.41, 0.95, 7.81], [5.11, 9.66, 8.86], [4.73, 1.72, 2.59], [9.72, 1.17, 10.8], [4.6, 8.98, 5.88], [3.31, 9.75, 1.13], [1.43, 3.92, 3.12], [6.87, 7.42, 2.09], [8.7, 10.38, 2.61], [2.7, 5.08, 9.67], [9.45, 8.18, 4.46], [9.59, 2.95, 3.02], [9.44, 9.12, 8.11], [10.46, 0.37, 4.69], [2.45, 9.64, 4.66], [6.35, 10.14, 0.52], [9.54, 6.27, 2.04], [7.23, 4.34, 2.64], [2.1, 5.94, 1.46], [2.67, 10.52, 7.5], [4.46, 7.72, 10.6], [6.99, 4.63, 7.37], [10.77, 6.57, 9.84], [3.19, 3.14, 0.81]], "Zn": [[0.54, 9.32, 8.35], [8.74, 10.83, 7.66], [3.71, 6.02, 0.26]]}}, "density": {"method": "The volume that VASP's r²SCAN+rVV10 gave after the learned potential's quench.", "known_error": "It was 4% from the measured density (root mean square) in 45 oxide glasses and dense films.", "g_per_cm3": 6.42}, "thermal_conductivity": {"method": "Calculated by the harmonic theory of Allen and Feldman, in r²SCAN+rVV10 without spin, by our plane-wave PAW DFT code. That relaxed the cell's atoms again at its volume, to 0.003 eV/Å, and found its force constants by perturbation theory, at 500 eV and Γ. They were interpolated to 4×4×4 wavevectors, with the long-ranged forces of the Born charges. A mode's diffusivity sums its couplings to the others by the heat flux, and we gave that sum's delta function a Gaussian's standard deviation of 1 meV, which is four spacings of the lower half of the modes. The modes have Bose–Einstein statistics, and the structure is frozen at every temperature. Anharmonicity, the long free paths of sound waves, any electrons' heat and a film's interfaces are left out.", "known_error": "It usually reads low, and it failed its check on films. For about 55 bulk oxide glasses at room temperature, it gave a median 0.8 of the measured value, and 0.65 to 1.1 for eight in ten. About a quarter of those were measured as diffusivities, which we multiplied by our own heat capacities. For 19 oxide and nitride films the median was 0.8 too, but that range was 0.5 to 1.6, and it predicted the changes between one laboratory's films no better than assuming none. In–Zn and In–Ga–Zn oxides read 0.45 to 0.75, and no oxide of Hf or Zr could be checked. Other temperatures are nearly unchecked, and the cold values can be much lower still, as Si₃N₄'s was at 100 K.", "at_300_k_w_per_m_k": 0.764, "along_x_y_and_z_at_300_k_w_per_m_k": [0.747, 0.807, 0.738], "by_temperature_w_per_m_k": {"100 K": 0.427, "150 K": 0.562, "200 K": 0.656, "250 K": 0.72, "300 K": 0.764, "400 K": 0.818, "500 K": 0.846, "600 K": 0.863}}, "dielectric_response": {"method": "Perturbation theory in r²SCAN+rVV10 by our DFT code, on a shifted 2×2×2 mesh, with the ions' part from the harmonic modes at Γ. One soft mode can dominate that part in a cell.", "known_error": "These weren't themselves checked against measurements. In 356 oxide cells both constants were a median 2% above those of a method in VASP, whose static constant erred by about 25% against measured oxides. That one was 1.6 to 1.8 times too high for five of nine films with much La or Zr, and only 0.4 to 0.6 of the four highest measured constants, those of Nb₂O₅, SrTa₂O₆, LaLuO₃ and a bismuth borate.", "electronic_dielectric_constant": 4.22, "static_dielectric_constant": 23.0, "mean_born_charges_e": {"Ga": 2.91, "In": 3.26, "O": -2.1, "Zn": 2.22}}, "notes_on_the_results": {"remarks": ["2 of the 6 melts showed Bragg peaks at first, and ended amorphous only when cooled again, faster."]}, "run_times": ["r²SCAN+rVV10 relaxation, perturbation theory with a field and Allen–Feldman sums in our DFT code (101 atoms): 740 s on 16 vCPUs (AMD EPYC)."]}